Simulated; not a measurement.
{"formula": "V4W3Cr2", "space_group": "C2/m", "property": "orbital make-up of the electronic states", "method": {"name": "r²SCAN, with Löwdin's projections of the states", "program": "our DFT code", "known_error": "In our tests on 61 crystals, our DFT code and VASP agreed within 0.05 eV on a centre and 1 point on a share nine times in ten, but another choice of orbitals often changes a share by 10 to 60% of itself, and typically moves a centre by 0.1 eV, or by 0.3 for an early metal's d and 0.7 for a metal's p."}, "notes": ["Our DFT code projects the states on free atoms' orbitals, made orthogonal by Löwdin's method, and our own script averages over energy, so counts and shares are approximate.", "A shell's centre is the mean energy of the middle 80% of its filled states, over all its element's atoms, and its marks are the means around their 10% and 90% points. Its count includes its share of the bonds, so a formally empty shell has one too.", "Energies are from the Fermi level, and states are counted down to −17 eV. A shell may have gaps between its marks, so its centre is a mean and needn't be a level. Weight in a distant band can pull a mark far out, and the centre too.", "Densities of states are of both spins, and are converged to about 5%, except beside narrow peaks and in dips. Those at the Fermi level are averaged over about 0.1 eV, so beside a steep edge they take in its tail.", "The rest of the states lies in shells that aren't named, such as most elements' outer s, or in no orbital, as between the atoms. Most metals' empty p shells aren't projected on, so their neighbours' counts and shares take in part of that weight.", "These states are calculated without spin–orbit coupling, which would split W 5d.", "The remaining notes are on the crystal's structure and ground state.", "r²SCAN puts the magnetic metals Cr, Fe and Co too low in energy beside many of their compounds, so one that has been made can seem unstable, most of all where that element is among its competing phases."], "values": {"filled_shells": {"V 3d": {"electrons_per_atom": 3.9, "centre_eV": -1.6, "lower_mark_eV": -3.7, "upper_mark_eV": -0.3}, "W 5d": {"electrons_per_atom": 5.0, "centre_eV": -2.45, "lower_mark_eV": -4.1, "upper_mark_eV": -0.7}, "Cr 3d": {"electrons_per_atom": 5.2, "centre_eV": -1.72, "lower_mark_eV": -3.7, "upper_mark_eV": -0.5}}, "states_at_the_fermi_level_per_eV_per_atom": 0.73, "mean_states_per_eV_per_atom_in_ranges_from_the_fermi_level": {"−1.5 to 0 eV": 1.42, "−0.3 to 0 eV": 0.94, "0 to 0.3 eV": 0.57, "0 to 1.5 eV": 0.62}, "shares_at_the_fermi_level_percent": {"V 3d": 52, "W 5d": 16, "Cr 3d": 15, "the rest": 16}, "states_at_the_fermi_level_per_eV_per_atom_of_its_element": {"V 3d": 0.86, "W 5d": 0.36, "Cr 3d": 0.49}}, "structure": {"cell": {"a": 9.041, "b": 4.242, "c": 6.562, "beta": 102.31}, "sites": [["V", "4i", 0.1156, 0, 0.6635], ["V", "4i", 0.3311, 0, 0.0059], ["W", "2a", 0, 0, 0], ["W", "4i", 0.439, 0, 0.6643], ["Cr", "4i", 0.2229, 0, 0.3333]], "relaxed_in": "r²SCAN", "starting_structure": "a calculated one from the Alexandria database"}, "ground_state": {"method": "r²SCAN", "program": "our DFT code", "energy_above_hull_meV_per_atom": 53, "magnetic_order": "none"}, "notes_on_the_results": {"notes": ["Within 1.5 eV of the Fermi level the density of states, per eV and atom and averaged over about 0.1 eV, is highest (1.80) at −0.90 eV. It stays above half of that from −2.33 to −0.12 eV, which reaches beyond those 1.5 eV. Within 1.5 eV of the Fermi level it is lowest (0.44) at +0.55 eV."]}, "run_times": {"this_property": ["Our DFT code, r²SCAN single point with density of states (9 atoms, 486 k-points, 2,890-point k-mesh for the density of states): 27 s on 16 vCPUs (AMD EPYC)."]}}